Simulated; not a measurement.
{"formula": "BaPdPtSb2", "space_group": "I4/mmm", "property": "Mössbauer parameters", "of": {"nucleus": "121Sb"}, "method": {"name": "r²SCAN+rVV10", "program": "dft", "known_error": "In our tests its isomer shifts missed 16 measured ones by 0.5 mm/s on average, and its quadrupole couplings missed 83 measured ones of various elements, three of them Sb's, by 10% in the median."}, "notes": ["The parameters are for atoms at rest. Velocities are for the γ ray of 37.13 keV. The coupling is eQVzz, for the ground level's tabulated quadrupole moment Q of −543 mb (Stone, IAEA, INDC(NDS)-0833, 2021). A site's number counts its element's sites in the structure's order.", "The isomer shift is against InSb, from the density at the nucleus by a straight line that is fitted to the measured shifts of 16 sites. In our tests that line put InSb itself at +0.47 mm/s, and not at zero. How well it ranks similar crystals hasn't been tested.", "Spin–orbit coupling is left out, which can move the gradients at and beside Pt and Sb. In our tests it moved some heavy elements' by next to nothing, and Bi's in Bi₂Se₃ by over half."], "structure": {"cell": {"a": 4.718, "c": 21.84}, "sites": [["Ba", "4e", 0, 0, 0.1216], ["Pd", "4c", 0, 0.5, 0], ["Pt", "4e", 0, 0, 0.3081], ["Sb", "4d", 0, 0.5, 0.25], ["Sb", "4e", 0, 0, 0.4314]], "relaxed_in": "r²SCAN+rVV10", "starting_structure": "a calculated one, made by putting other elements into a structure from the Materials Project or the Crystallography Open Database and relaxing it with the learned potential PET-OMat"}, "values": {"sites": {"Sb1": {"isomer_shift_mm_per_s": -0.21, "quadrupole_coupling_mm_per_s": 7.45, "Vzz_1e21_V_per_m2": -17.0, "asymmetry": 0, "Vzz_axis": "along c"}, "Sb2": {"isomer_shift_mm_per_s": 1.09, "quadrupole_coupling_mm_per_s": -6.08, "Vzz_1e21_V_per_m2": 13.9, "asymmetry": 0, "Vzz_axis": "along c (along its bonds to Pt and Sb)"}}, "mean_isomer_shift_mm_per_s": 0.44}, "ground_state": {"method": "r²SCAN+rVV10", "program": "dft", "energy_above_hull_meV_per_atom": 11, "magnetic_order": "none"}, "notes_on_the_results": {"notes": ["By Löwdin's projections, Sb1's valence shell holds 1.63 s and 3.31 p electrons, of which the p orbital along the axis of Vzz holds 1.23 electrons, and the two across it 1.04 each on average; Sb2's valence shell holds 1.53 s and 3.52 p electrons, of which the p orbital along the axis of Vzz holds 1.07 electrons, and the two across it 1.23 each on average. These counts move charge from anions to cations, so they compare only between sites with like neighbours, and to about 0.03 electron. In our tests an imbalance of under 0.2 electron followed the gradient poorly. In a few test crystals an s electron was worth about −19 mm/s of shift, and a p electron +1."]}, "run_times": {"this_property": ["r²SCAN+rVV10 single point with electric field gradients, 2 runs (10 atoms): 15 s (800 k-points) and 26 s (1,728 k-points) on 16 vCPUs (AMD EPYC).", "r²SCAN+rVV10 single point (10 atoms, 512 k-points): 16 s on 16 vCPUs (AMD EPYC).", "Together these used 15 vCPU-minutes."]}}